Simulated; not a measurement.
{"formula": "NbCuSi", "space_group": "Pnma", "property": "electric field gradients and quadrupole couplings", "method": {"name": "r²SCAN", "program": "dft", "known_error": "In our tests on 74 crystals, 83 quadrupole couplings of various elements lay typically 10% from the measured ones, and within 25% four times in five, though small ones can be far off."}, "notes": ["The gradients are for atoms at rest. Vzz is the tensor's principal value of largest size. A coupling is the size of eQVzz/h, for the isotope's tabulated quadrupole moment Q (Stone, IAEA, INDC(NDS)-0833, 2021)."], "caution": "Some of these results are doubtful; see the notes after them.", "structure": {"cell": {"a": 6.27, "b": 3.686, "c": 7.231}, "sites": [["Nb", "4c", 0.0156, 0.25, 0.1697], ["Cu", "4c", 0.1562, 0.25, 0.571], ["Si", "4c", 0.2813, 0.25, 0.8803]], "relaxed_in": "r²SCAN", "starting_structure": "a calculated one from the Alexandria database"}, "values": {"sites": {"Nb": {"Vzz_1e21_V_per_m2": 3.13, "asymmetry": 0.64, "isotope": "93Nb", "quadrupole_coupling_size_MHz": 24.2, "highest_NQR_line_MHz": 3.9}, "Cu": {"Vzz_1e21_V_per_m2": 0.78, "asymmetry": 0.88, "Vzz_axis": "towards a neighbouring Si", "isotope": "63Cu", "quadrupole_coupling_size_MHz": 4.16, "highest_NQR_line_MHz": 2.33}, "Si": {"Vzz_1e21_V_per_m2": 2.63, "asymmetry": 0.19}}}, "ground_state": {"method": "r²SCAN", "program": "dft", "energy_above_hull_meV_per_atom": 23, "magnetic_order": "none"}, "notes_on_the_results": {"notes": ["By Löwdin's projections, Cu's d orbitals hold 9.65 electrons, and dxy + dx²−y² − (dxz + dyz)/2 − dz² is −0.01, with z along the axis of Vzz. These counts move charge from anions to cations, so they compare only between sites with like neighbours, and to about 0.03 electron. A positive imbalance makes Vzz more positive, but uneven p orbitals, which aren't counted, often outweigh it.", "At Nb and Si, a coarser mesh of k-points may change the gradient by up to a quarter, or by 0.04 × 10²¹ V/m² where it is small.", "Where the asymmetry is near 1, Vzz's sign and axis say little.", "The remaining notes are on the crystal's structure and ground state.", "The crystal lies 23 meV per atom above another structure of this formula, one from OQMD in space group P4/nmm."]}, "run_times": {"this_property": ["r²SCAN single point with electric field gradients (12 atoms, 1,120 k-points): 18 s on 16 vCPUs (Intel Xeon).", "r²SCAN single point with electric field gradients (12 atoms, 540 k-points): 54 s on 4 vCPUs (Intel Xeon).", "r²SCAN single point (12 atoms, 540 k-points): 71 s on 4 vCPUs (Intel Xeon).", "Together these used 13 vCPU-minutes."]}}